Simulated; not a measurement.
{"formula": "BaTe2O6", "space_group": "Cmcm", "property": "lattice thermal conductivity", "of": {"temperature_K": 300}, "method": {"name": "the phonons' Boltzmann equation with three-phonon, four-phonon and isotope scattering, and wave-like tunnelling between branches, on forces from r²SCAN", "program": "The DFT code, phono3py 4.13 and FourPhonon 1.3, with our own scripts for the force constants", "known_error": "In our test of r²SCAN near 300 K on 44 crystals that are bonded in three dimensions, it lay typically 13% above single crystals' measured values and 50% above polycrystals', and one in ten was off by a factor of 2."}, "notes": ["The crystal is taken as perfectly ordered, and any mixing of its elements on one kind of site, as in a solid solution, would usually lower the conductivity, and greatly if their masses differ widely.", "The conductivity is a mean over directions, for the perfect lattice as it is at 0 K, whether or not that survives to this temperature.", "The force constants were fitted to the forces in 78 randomly displaced supercells, with Born charges found by perturbation theory with r²SCAN.", "The strongest bonds set the cubic forces' share, which says little of a loosely held atom.", "The carriers' medians are weighted by the heat that each mode carries, and that of the free path needn't be the product of the other two. These medians follow whichever modes still carry the heat, so more scattering can raise them.", "The carriers' speed along a direction is only its part that way, and the figures that name no direction are of the mean.", "Branches are counted from the lowest at each wavevector.", "The phonons' mesh has 378 wavevectors, and a listed mode's share of the heat is that of all its equivalent wavevectors together. The modes nearest Γ also stand for the longer waves that the mesh misses, so their shares, and those of the lowest frequencies, depend on the mesh. The four-phonon rates are sampled at random, so the lifetime and share of a mode that is scattered mostly that way can be far off.", "Tunnelling between branches is in the conductivity, and is left out of the shares of the heat and of the medians.", "The grains' walls are taken to scatter every phonon. The values by axis within one grain have the bulk crystal's tunnelling.", "An element's sites are numbered in the order in which the structure lists them.", "Wavevectors q are in the reciprocal axes of the conventional cell. After ≡ comes the shortest equivalent one.", "The values leave out spin–orbit coupling.", "The remaining notes are on the crystal's structure and ground state.", "The gap in r²SCAN is typically 20 to 30% too narrow, by our tests."], "values": {"conductivity_W_per_m_K": 1.8, "conductivity_by_axis_W_per_m_K": {"a": 2.5, "b": 0.67, "c": 2.2}, "isotopically_pure_conductivity_W_per_m_K": 1.8, "conductivity_in_100_nm_grains_W_per_m_K": 1.6, "conductivity_by_axis_within_one_100_nm_grain_W_per_m_K": {"a": 2.4, "b": 0.55, "c": 2.0}, "frequency_below_which_heat_is_carried_in_100_nm_grains_cm-1": {"50%": 121, "90%": 458}, "percent_of_heat_by_the_lowest_three_branches_in_100_nm_grains": 31, "lattice_thermal_diffusivity_mm2_per_s": 0.82, "isochoric_heat_capacity_MJ_per_m3_K": 2.18, "heat_carriers": {"median_free_path_nm": 2.7, "median_speed_km_per_s": 2.2, "median_lifetime_ps": 1.5, "percent_of_heat_capacity_that_carries_half_the_heat": 5.7}, "heat_carriers_along_the_best_direction": {"median_speed_km_per_s": 1.7, "median_lifetime_ps": 1.4, "percent_of_heat_capacity_that_carries_half_the_heat": 4.0}, "heat_carriers_along_the_worst_direction": {"median_speed_km_per_s": 2.0, "median_lifetime_ps": 7.4, "percent_of_heat_capacity_that_carries_half_the_heat": 0.11}, "frequency_below_which_heat_is_carried_cm-1": {"50%": 101, "90%": 443}, "percent_of_heat_by_frequency_cm-1": {"0 to 100": 50, "100 to 200": 18, "200 to 300": 10, "300 to 400": 10, "400 to 500": 7, "500 to 600": 2, "over 600": 5}, "percent_of_heat_by_branch": {"1": 9, "2": 15, "3": 12, "4": 3, "5": 3, "6": 2, "7 to 54": 56}, "modes_that_carry_the_most_heat": [{"branch": 3, "at": "q = (0, 0, 1/7)", "equivalent_wavevectors": 2, "frequency_cm-1": 38, "speed_km_per_s": 4.9, "lifetime_ps": 12, "percent_of_heat": 2.5}, {"branch": 3, "at": "q = (0, 1/3, 0)", "equivalent_wavevectors": 2, "frequency_cm-1": 34, "speed_km_per_s": 3.8, "lifetime_ps": 13, "percent_of_heat": 2.5}, {"branch": 2, "at": "q = (0, 1/3, 1/7)", "equivalent_wavevectors": 4, "frequency_cm-1": 31, "speed_km_per_s": 2.4, "lifetime_ps": 19, "percent_of_heat": 2.1}, {"branch": 2, "at": "q = (1/9, 1/3, 0)", "equivalent_wavevectors": 4, "frequency_cm-1": 31, "speed_km_per_s": 2.6, "lifetime_ps": 16, "percent_of_heat": 2.1}, {"branch": 3, "at": "q = (1/9, 0, 0)", "equivalent_wavevectors": 2, "frequency_cm-1": 37, "speed_km_per_s": 5.1, "lifetime_ps": 8.7, "percent_of_heat": 2.1}, {"branch": 2, "at": "q = (1/9, 1/3, 1/7)", "equivalent_wavevectors": 8, "frequency_cm-1": 34, "speed_km_per_s": 2.5, "lifetime_ps": 7.5, "percent_of_heat": 1.5}, {"branch": 2, "at": "q = (0, 0, 1/7)", "equivalent_wavevectors": 2, "frequency_cm-1": 20, "speed_km_per_s": 2.9, "lifetime_ps": 18, "percent_of_heat": 1.4}, {"branch": 2, "at": "q = (1/9, 0, 1/7)", "equivalent_wavevectors": 4, "frequency_cm-1": 28, "speed_km_per_s": 2.5, "lifetime_ps": 13, "percent_of_heat": 1.3}], "heat_capacity_weighted_anharmonic_linewidth_percent_of_frequency": 3.6, "cubic_forces_at_classical_thermal_displacements_percent_of_harmonic": 15, "four_phonon_percent_of_heat_carrying_phonons_scattering": 16, "tunnelling_percent_of_conductivity": 19}, "structure": {"cell": {"a": 5.598, "b": 12.87, "c": 7.363}, "sites": [["Ba", "4c", 0, 0.2796, 0.25], ["Te", "4a", 0, 0, 0], ["Te", "4c", 0, 0.5852, 0.25], ["O", "4c", 0, 0.7272, 0.25], ["O", "4c", 0, 0.953, 0.25], ["O", "16h", 0.2362, 0.1051, 0.0449]], "relaxed_in": "r²SCAN", "starting_structure": "a calculated one from the Materials Project"}, "ground_state": {"method": "r²SCAN", "program": "dft", "energy_above_hull_meV_per_atom": 0, "magnetic_order": "none"}, "notes_on_the_results": {"notes": ["The conductivity would be 18% higher without four-phonon scattering, and 1% lower in the relaxation-time approximation.", "Our own correction for the longest sound waves, which phono3py's mesh samples poorly, gives 7% of the conductivity.", "Tunnelling isn't calculated again for the mean values without four-phonon scattering, with one isotope of each element and in grains, but is held at 0.34 W/(m K).", "By the fitted force constants, the lowest optical mode at Γ is 44 cm⁻¹, moving the atoms mostly along c, with 70% of its kinetic energy on Ba, 18% on Te (11% on Te1) and 12% on O; and the lowest mode of the waves that double the cell, at the zone-boundary point q = (1, 0, 0) ≡ (0, 1, 0), is 27 cm⁻¹, moving the atoms mostly along a, with 60% of its kinetic energy on Te (31% on Te2 and 28% on Te1), 23% on O (14% on O3) and 17% on Ba. Under 40 cm⁻¹ the fit can be off by tens of cm⁻¹, and can hide a weak instability.", "A separate calculation of its harmonic spectrum, by frozen waves, found no imaginary mode at its own wavevectors."]}, "run_times": {"this_property": ["Drawing of randomly displaced supercells: 2 s on 4 vCPUs (AMD EPYC).", "r²SCAN single point, 70 runs: from 7 s (72 atoms, 4 k-points) to 28 s (90 atoms, 6 k-points) on 16 vCPUs (AMD EPYC), summing to 15 min.", "r²SCAN single point, 12 runs: from 17 s (54 atoms, 4 k-points) to 30 s (90 atoms, 2 k-points) on 4 vCPUs (AMD EPYC), summing to 4.5 min.", "r²SCAN DFPT permittivity and Born charges with their ground state (18 atoms, 72 k-points, further k-points of its own for the field's response): 17 s on 16 vCPUs (AMD EPYC).", "phono3py and FourPhonon, phonon Boltzmann transport with three-phonon scattering and randomly sampled four-phonon processes, after a fit of force constants to given forces (18 atoms, 378 three-phonon q-points): 4.7 min on 16 vCPUs (AMD EPYC).", "Together these used 5.7 vCPU-hours."]}}